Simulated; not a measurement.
{"formula": "Sr2PdO4", "space_group": "I4/mmm", "property": "relaxed structure and formation energy", "method": {"name": "r²SCAN", "program": "dft", "known_error": "On oxides and halides in our tests, it missed measured formation enthalpies by 0.07 eV per atom and volumes by 1% on average. Its competing phases and elements may have used any of our builds. Put on one zero, their energies agreed within 0.13 meV per atom in nine of ten, but about one magnetic run in fifty ended in another state."}, "notes": ["A learned potential took the relaxation's first steps, and DFT finished it. No distortion of lower symmetry was looked for, except any that an order of spins or orbitals brings, so the crystal may be unstable against one.", "The hull is built from a list of measured and predicted phases of these elements, in the same method. Most of those were relaxed by a learned potential and then loosely by DFT, which in a few left the potential's cell as it was.", "In our tests the cohesive energies of 22 transition metals missed by 0.4 eV per atom on average, and a compound carries its elements' errors in proportion.", "The states at the Fermi level are averaged over about 0.1 eV.", "A label such as O1 counts that element's sites, in the structure's order.", "The formation energy is relative to fcc Sr (ferromagnetic in r²SCAN, unlike the real metal; the moments lower that metal by about 8 meV per Sr atom), fcc Pd (ferromagnetic in r²SCAN, unlike the real metal; the moments lower that metal by about 10 meV per Pd atom) and O₂ molecules."], "values": {"formation_energy_eV_per_atom": -2.014, "energy_above_hull_meV_per_atom": 50, "cohesive_energy_eV_per_atom": 4.74, "band_gap_eV": 0.0, "states_at_fermi_level_per_eV_per_atom": 0.38, "unenhanced_sommerfeld_coefficient_mJ_per_K2_per_mol_of_atoms": 0.89, "density_g_per_cm3": 5.91, "volume_Å3_per_atom": 13.87, "magnetic_order": "none", "dimensions_of_bonding": 3, "is_polar": false, "nearest_neighbours_Å": {"Pd–O": 1.97, "Sr–O": 2.43}, "neighbours": {"Sr": "9 O (1 at 2.43, 4 at 2.66 and 4 at 2.80 Å)", "Pd": "6 O (4 at 1.97 and 2 at 2.02 Å) [PdO₆ octahedron]", "O1": "2 Pd at 1.97 Å (180° apart) and 4 Sr at 2.66 Å", "O2": "1 Pd at 2.02 Å and 5 Sr (1 at 2.43 and 4 at 2.80 Å)"}, "shortest_distances_of_other_pairs_Å": {"Sr–Pd": 3.31, "Sr–Sr": 3.57, "Pd–Pd": 3.94}, "lowest_mixture_of_other_formulas": [{"formula": "Sr7Pd4O15", "space_group": "Pc", "share_of_atoms": 0.825, "formation_energy_eV_per_atom": -1.985, "structure_is_by_analogy": true}, {"formula": "Sr4PdO6", "space_group": "R-3c", "share_of_atoms": 0.175, "formation_energy_eV_per_atom": -2.442, "structure_is_from": "the Materials Project"}], "energy_above_that_mixture_meV_per_atom": 50}, "structure": {"cell": {"a": 3.944, "c": 12.483}, "sites": [["Sr", "4e", 0, 0, 0.357], ["Pd", "2a", 0, 0, 0], ["O", "4c", 0, 0.5, 0], ["O", "4e", 0, 0, 0.162]], "relaxed_in": "r²SCAN", "before_relaxation": {"source": "a calculated one from the Alexandria database", "space_group": "I4/mmm", "cell": {"a": 4.028, "c": 12.551}, "sites": [["Sr", "4e", 0, 0, 0.3576], ["Pd", "2a", 0, 0, 0], ["O", "4c", 0, 0.5, 0], ["O", "4e", 0, 0, 0.1637]]}}, "notes_on_the_results": {"notes": ["Through its 9 O, Sr shares faces with 5 Sr and 4 Pd, edges with 4 Sr, and corners with 8 Sr and 1 Pd. Through its 6 O, Pd shares faces with 8 Sr, and corners with 2 Sr and 4 Pd (Pd–O–Pd 180°).", "Another structure of this formula, one from OQMD in space group Pbam, lies 30 meV per atom above the crystal.", "No lower state came from starting with parallel or opposed spins. The first, coarse run had moments, which died in the relaxation."]}, "run_times": {"relaxation_and_ground_state": ["The learned potential PET-MAD, first guess at the structure, which DFT may not use (7 atoms): 9 s on 4 vCPUs (AMD EPYC).", "r²SCAN single point, 10 runs: from 5 s (7 atoms, 256 k-points, light settings) to 15 s (14 atoms, 128 k-points, spin-polarised, light settings) on 4 vCPUs (Intel Xeon), summing to 88 s.", "r²SCAN single point (14 atoms, 144 k-points, spin-polarised, light settings): 6 s on 16 vCPUs (AMD EPYC).", "r²SCAN relaxation, 2 runs (7 atoms, 400 k-points, spin-polarised, 6 steps): 13 s each on 16 vCPUs.", "r²SCAN single point with band energies (7 atoms, 512 k-points, bands at 210 k-points): 9 s on 4 vCPUs (AMD EPYC).", "Together these used 16 vCPU-minutes."]}}